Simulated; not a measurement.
{"formula": "PbCr5Se8", "space_group": "C2/m", "property": "orbital make-up of the electronic states", "method": {"name": "r²SCAN, with Löwdin's projections of the states", "program": "our DFT code", "known_error": "In our tests on 61 crystals, our DFT code and VASP agreed within 0.05 eV on a centre and 1 point on a share nine times in ten, but another choice of orbitals often changes a share by 10 to 60% of itself, and typically moves a centre by 0.1 eV, or by 0.3 for an early metal's d and 0.7 for a metal's p."}, "notes": ["Our DFT code projects the states on free atoms' orbitals, made orthogonal by Löwdin's method, and our own script averages over energy, so counts and shares are approximate.", "A shell's centre is the mean energy of the middle 80% of its filled states, over all its element's atoms, and its marks are the means around their 10% and 90% points. Its count includes its share of the bonds, so a formally empty shell has one too.", "Energies are from the Fermi level, and states are counted down to −17 eV. A shell may have gaps between its marks, so its centre is a mean and needn't be a level. Weight in a distant band can pull a mark far out, and the centre too.", "Densities of states are of both spins, and are converged to about 5%, except beside narrow peaks and in dips. Those at the Fermi level are averaged over about 0.1 eV, so beside a steep edge they take in its tail.", "The rest of the states lies in shells that aren't named, such as most elements' outer s, or in no orbital, as between the atoms. Most metals' empty p shells aren't projected on, so their neighbours' counts and shares take in part of that weight.", "These states are calculated without spin–orbit coupling, which would split Pb 6p and Se 4p.", "The remaining notes are on the crystal's structure and ground state.", "Without a U, r²SCAN can turn an insulating sulfide or selenide with moments into a metal, as r²SCAN did GaV₄S₈ in our tests, though most such metals had no gap in HSE06 either.", "r²SCAN can give a metal moments that are too large, or that the real one lacks, and can choose the wrong order.", "r²SCAN's large moments on Cr made several metals' volumes over 5% too large in our tests."], "caution": "The crystal's structure or ground state is in some doubt; see the notes after the results.", "structure": {"cell": {"a": 18.849, "b": 3.647, "c": 9.217, "beta": 104.8}, "sites": [["Pb", "2a", 0, 0, 0], ["Cr", "2c", 0, 0, 0.5], ["Cr", "4i", 0.2956, 0, 0.167], ["Cr", "4i", 0.3411, 0, 0.5205], ["Se", "4i", 0.086, 0, 0.3303], ["Se", "4i", 0.1696, 0, 0.9874], ["Se", "4i", 0.2387, 0, 0.6569], ["Se", "4i", 0.4244, 0, 0.3461]], "relaxed_in": "r²SCAN", "starting_structure": "a calculated one from the Alexandria database"}, "values": {"filled_shells": {"Pb 6s": {"electrons_per_atom": 1.9, "centre_eV": -8.39, "lower_mark_eV": -9.2, "upper_mark_eV": -4.6}, "Pb 6p": {"electrons_per_atom": 1.7, "centre_eV": null, "lower_mark_eV": null, "upper_mark_eV": -0.5}, "Cr 3d": {"electrons_per_atom": 4.8, "centre_eV": -2.86, "lower_mark_eV": -5.4, "upper_mark_eV": -1.6}, "Se 4p": {"electrons_per_atom": 4.6, "centre_eV": -3.61, "lower_mark_eV": -5.6, "upper_mark_eV": -1.6}}, "states_at_the_fermi_level_per_eV_per_atom": 0.19, "mean_states_per_eV_per_atom_in_ranges_from_the_fermi_level": {"−1.5 to 0 eV": 0.27, "−0.3 to 0 eV": 0.08, "0 to 0.3 eV": 0.26, "0 to 1.5 eV": 0.52}, "shares_at_the_fermi_level_percent": {"Cr 3d": 55, "Se 4p": 24, "Pb 6p": 13, "Pb 6s": 1, "the rest": 8}, "states_at_the_fermi_level_per_eV_per_atom_of_its_element": {"Pb 6s": 0.021, "Pb 6p": 0.33, "Cr 3d": 0.29, "Se 4p": 0.079}}, "ground_state": {"method": "r²SCAN", "program": "our DFT code", "energy_above_hull_meV_per_atom": 9, "magnetic_order": "ferromagnetic"}, "notes_on_the_results": {"notes": ["Part of Pb 6p lies far down, among the s bands, which pull its lower mark down to −9.5 eV, and can pull its centre too, which comes out at −2.82 eV, so neither is given as a value.", "Within 1.5 eV of the Fermi level the density of states, per eV and atom and averaged over about 0.1 eV, is highest (0.96) at the upper end of that range. Within 1.5 eV of the Fermi level it is lowest (0.031) at −0.40 eV.", "The remaining notes are on the crystal's structure and ground state.", "The crystal's relaxation moved far from the starting structure.", "The crystal's relaxation began in space group Cm with 14 atoms in the primitive cell, and ended within 0.03 Å of the higher symmetry of space group C2/m."]}, "run_times": {"this_property": ["Our DFT code, r²SCAN single point with density of states, 2 runs (14 atoms, 2,592-point k-mesh for the density of states, spin-polarised): 13 min (1,350 k-points) and 25 min (400 k-points) on 16 vCPUs."]}}